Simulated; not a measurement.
{"formula": "Zr5Pb3", "space_group": "P6_3/mcm", "property": "relaxed structure and ground state", "method": {"name": "r²SCAN", "program": "ABINIT 10.8.3", "in_general": "The crystal is relaxed with density functional theory in ABINIT, a plane-wave PAW code, using r²SCAN, a meta-GGA functional, with spin. DFT starts from a learned potential's guess (PET-MAD or PET-OMat) where that lies near the starting structure, and from the starting structure too where the guess goes far. A few collinear magnetic orders are tried wherever a moment survives, and the relaxation keeps the starting symmetry unless such an order lowers it. All this is at 0 K, for perfectly ordered crystals, without zero-point energy, spin–orbit coupling, a Hubbard U or long-range dispersion forces. ABINIT's PAW files are the JTH set, which was made with PBE."}, "values": {"volume_Å3_per_atom": 23.65, "density_g_per_cm3": 9.46, "formation_energy_eV_per_atom": -0.365, "band_gap_eV": 0.0, "magnetic_order": "none"}, "structure": {"cell": {"a": 8.63, "c": 5.867}, "sites": [["Zr", "4d", "1/3", "2/3", 0], ["Zr", "6g", 0.2478, 0, 0.25], ["Pb", "6g", 0.61, 0, 0.25]], "relaxed_in": "r²SCAN", "starting_structure": "a measured one from the Crystallography Open Database", "before_relaxation": {"space_group": "P6_3/mcm", "cell": {"a": 8.529, "c": 5.852}, "sites": [["Zr", "4d", "1/3", "2/3", 0], ["Zr", "6g", 0.25, 0, 0.25], ["Pb", "6g", 0.61, 0, 0.25]]}}, "measured": ["Measured at an unlisted temperature: a = 8.529 Å and c = 5.852 Å (Monatshefte für Chemie 84, 169, 1953; COD 1522609). The relaxed volume is 2.6% larger. In the measured cell, the relaxed fractional coordinates put every atom within 0.02 Å of its measured place."], "notes_on_the_results": {"notes": ["Relaxed Zr₅Pb₃: space group P6_3/mcm, 16 atoms in the primitive cell, 23.65 Å³ per atom, 9.46 g/cm³", "Neighbours: Zr1 has 8 Zr (2 at 2.93 and 6 at 3.62 Å) and 6 Pb at 3.04 Å. Zr2 has 5 Pb (2 at 2.95, 1 at 3.13 and 2 at 3.18 Å) and 10 Zr (4 at 3.62, 4 at 3.63 and 2 at 3.70 Å). Pb has 9 Zr at 2.95 to 3.18 Å and 2 Pb at 3.49 Å.", "Formation energy: −0.365 eV per atom, from ω-Zr (space group P6/mmm, lower in r²SCAN than its usual form) and fcc Pb (space group Fm-3m).", "Magnetism: no moments. No lower state came from starting with parallel spins. The first, coarse run had moments, which died in the relaxation.", "Band gap (r²SCAN): none, so it is a metal. The density of states at the Fermi level, averaged over about 0.1 eV, is 0.57 per eV per atom."]}, "run_times": {"this_calculation": ["ABINIT, r²SCAN single point, 4 runs (16 atoms): from 8.5 min (96 k-points, light settings) to 22 min (96 k-points, spin-polarised, light settings) on 16 vCPUs (AMD EPYC), summing to 52 min.", "The learned potential PET-OMat, finite-difference Hessian to precondition DFT's relaxation, 3 runs (16 atoms): 8 to 10 s each on 4 vCPUs (AMD EPYC), summing to 27 s.", "ABINIT, r²SCAN relaxation, 3 runs (16 atoms, 2 steps): from 16 min (175 k-points) to 32 min (80 k-points, spin-polarised) on 16 vCPUs (AMD EPYC), summing to 79 min.", "ABINIT, r²SCAN single point with band energies (16 atoms, 175 k-points, bands at 47 k-points): 18 min on 16 vCPUs (AMD EPYC).", "Together these used 40 vCPU-hours."]}}